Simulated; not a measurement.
{"material": "amorphous SiO₂/largely crystalline HfO₂ with an oxide layer of 75% V and 25% Sc", "family": "dipole layers between amorphous silica and largely crystalline hafnia", "design": {"dopant": "V", "codopant": "Sc", "share": 25}, "added_cations_1e14_per_cm2": {"Sc": 1.81, "V": 5.44}, "method": "Learned potentials made this structure. NEP89 quenched the two films, and PET-MAD relaxed them, and then, with every mass set to 25 u, melted the middle of the stack at 5000 K, held it at 3200 K for 4.5 ps, cooled it to 1400 K in 9 ps and then to 100 K, and relaxed it. r²SCAN at 500 eV (PAW, Γ point, dipole correction) then relaxed it for up to 12 steps, towards 0.12 eV/Å. Atoms tagged 0 stayed where the potentials put them, and those tagged 2 moved as one body. The undoped stacks' and crystalline oxides' values were calculated beforehand in the DFT code, with the same PAW files. A threshold shift is the vacuum step of a blank, which is the same stack with a layer of HfO₂, less this stack's.", "check_against_measurements": "This method missed its check: for six elements, differences between mean shifts were 0.32 V off, where 0.25 was allowed and predicting no change gives 0.44. That supports a large change's direction, and not its size. The other quantities are unchecked. Measured with Sc alone, in other stacks: −0.05 V for a whole film of its oxide, with fixed charge taken out (Adachi et al., ECS Transactions 11(4), 157, 2007). No measured shift was compared for V.", "limits": "There is no silicon channel, gate metal or fixed charge, and the layer was put at the interface by hand. The potentials have no explicit long-range electrostatics. PET-MAD's energies favour large dipoles more than r²SCAN's do, so it probably exaggerates differences between layers. The slab's free faces can set its gap. The melt's height is fixed by an assumed volume for each oxide, which the added thickness mostly repeats.", "note": "This is one small glass. Its step scatters from glass to glass by 0.6 to 1.2 V, depending on the layer, so only the mean of many is a prediction. A state's shares are as the DFT code divides it among the atoms, and another division would give other shares.", "zero_of_the_shifts": "The blank only adds HfO₂ to HfO₂, which should shift nothing, yet its vacuum step lies 0.26 ± 0.05 V from that of the stack with no layer, for an unknown cause. So the zero of these shifts is unsure by about that much, and those from the blank were mostly more negative than the measured ones. This layer's mean shift is negative from the blank and positive from the stack with no layer, so the calculation doesn't show which way it moves a threshold.", "threshold_shift_of_all_cells_V": {"mean": -0.127, "standard_error": 0.072, "cells": 121, "mean_from_the_stack_with_no_layer": 0.141}, "r2SCAN": {"vacuum_step_hafnia_less_silica_eV": -1.706, "slab_gap_eV": 2.316, "highest_filled_state_shares": {"O": 0.93, "Si": 0.0, "Hf": 0.06, "V": 0.0, "Sc": 0.0}, "lowest_empty_state_shares": {"O": 0.28, "Si": 0.0, "Hf": 0.01, "V": 0.7, "Sc": 0.02}, "threshold_shift_V": 0.939, "largest_force_left_eV_per_angstrom": 0.087, "dopants": {"Sc": {"effective_coordination_number": 4.59, "oxygen_bond_angstrom": 2.041, "share_of_its_oxygens_on_Si": 0.45, "share_of_its_oxygens_on_Hf": 0.55}, "V": {"effective_coordination_number": 3.73, "oxygen_bond_angstrom": 1.706, "share_of_its_oxygens_on_Si": 0.22, "share_of_its_oxygens_on_Hf": 0.48}}, "Si_O_Si_bridges": 44, "oxygens_on_one_Si": 8, "O_O_bonds": 0}, "structure_from_the_learned_potentials": {"cell_angstrom": [10.5, 10.5, 30.0], "elements": "O Si Si O O Si Si O O Si O O O O O O Si Si O O O O O Si O O O O O Si O O Si Si Si O O O O O Si O Si O O Si O Si O O O O O O Si Si Si O Si O Si O O O O O Si Si Si O O O O O Hf O O O O O Hf O Hf O Hf O O O O Hf O O O O O Hf O Hf Hf O Hf O O Hf Hf O O O O Hf O O Hf O O Hf Hf O Hf Hf O Hf Hf O O O Hf O O O O Hf O Hf O O Hf Hf O O O O O O O O V O O O O O O O V V Sc O O O O O O V O Sc O V V O", "tags": "10001001011011011111001100001111101001110010110010011001110010110010011122221221212122121122222112222121121211221221121211111121211221122211111111111111111111111111111111", "positions_angstrom": [[0.842, 4.55, 10.413], [0.858, 0.258, 6.727], [0.683, 7.931, 6.379], [0.767, 7.976, 8.009], [6.831, 2.286, 13.02], [5.648, 7.048, 6.634], [1.409, 3.101, 6.792], [4.445, 5.599, 12.534], [6.904, 7.275, 5.581], [3.0, 1.721, 12.188], [10.495, 9.557, 12.201], [8.52, 2.298, 8.255], [4.559, 1.709, 11.717], [6.374, 10.307, 12.151], [2.857, 6.079, 8.099], [2.448, 0.23, 12.505], [1.222, 6.967, 13.828], [6.137, 1.378, 11.857], [0.018, 7.169, 11.053], [1.876, 9.166, 10.434], [10.346, 3.455, 6.534], [1.143, 9.414, 5.845], [2.829, 2.672, 13.515], [9.71, 8.594, 11.147], [4.306, 6.373, 5.978], [8.108, 4.556, 7.033], [7.948, 8.412, 7.666], [8.141, 2.042, 5.781], [8.17, 8.446, 11.507], [7.771, 2.695, 9.653], [7.537, 4.668, 14.104], [4.915, 6.272, 9.977], [5.479, 6.251, 11.509], [8.178, 8.204, 6.045], [6.664, 8.991, 11.267], [1.36, 10.481, 8.25], [1.685, 6.778, 5.851], [2.075, 2.249, 10.953], [6.42, 9.324, 9.686], [1.964, 8.248, 13.14], [8.206, 0.493, 6.335], [6.148, 6.028, 7.782], [6.652, 3.311, 14.268], [6.993, 0.261, 7.43], [1.559, 5.703, 12.774], [1.62, 9.436, 12.052], [1.627, 2.932, 8.379], [8.802, 3.104, 6.858], [9.888, 9.308, 9.7], [5.395, 8.51, 7.363], [6.852, 3.969, 9.284], [8.72, 3.438, 10.737], [3.377, 4.189, 9.82], [9.749, 0.4, 6.849], [2.838, 5.842, 6.505], [1.941, 3.439, 9.884], [8.288, 5.019, 10.937], [6.829, 5.374, 11.54], [6.639, 9.308, 8.098], [1.596, 1.596, 6.159], [1.094, 5.961, 11.192], [2.412, 4.269, 6.219], [5.723, 7.819, 11.822], [6.888, 1.592, 10.41], [9.667, 7.594, 5.856], [8.064, 9.692, 5.34], [3.448, 5.789, 9.571], [0.899, 9.18, 9.1], [7.376, 5.182, 8.35], [8.397, 5.835, 9.478], [7.155, 2.699, 15.729], [2.43, 6.572, 10.535], [4.586, 6.552, 22.848], [4.256, 8.301, 24.659], [3.107, 10.051, 24.233], [7.065, 4.802, 24.613], [5.912, 4.689, 20.894], [9.509, 8.304, 24.656], [7.107, 10.055, 22.654], [8.617, 1.297, 20.853], [0.444, 1.302, 23.127], [0.685, 4.74, 20.984], [5.7, 4.801, 23.135], [5.931, 8.416, 21.014], [3.11, 3.051, 24.231], [1.812, 4.807, 24.609], [8.726, 9.97, 18.859], [7.113, 6.546, 22.652], [3.669, 10.417, 19.585], [4.817, 8.485, 19.348], [4.583, 3.052, 22.84], [4.582, 10.054, 22.849], [9.835, 6.555, 22.844], [1.811, 1.302, 24.599], [9.508, 4.807, 24.66], [1.961, 9.969, 20.528], [3.112, 5.009, 20.616], [8.363, 6.552, 24.236], [5.698, 1.304, 23.138], [9.506, 1.297, 24.655], [8.362, 3.053, 24.242], [3.794, 2.85, 19.604], [1.858, 3.056, 22.647], [7.623, 2.96, 20.686], [3.643, 2.148, 15.437], [7.114, 3.052, 22.655], [3.117, 8.068, 20.321], [9.834, 3.056, 22.851], [1.242, 1.303, 21.026], [7.512, 10.111, 20.542], [9.828, 10.052, 22.838], [7.067, 8.301, 24.605], [1.754, 6.513, 20.46], [1.858, 10.049, 22.646], [1.862, 6.551, 22.647], [4.573, 4.856, 19.298], [7.343, 6.402, 20.513], [4.252, 1.306, 24.659], [5.017, 1.322, 19.124], [3.11, 6.551, 24.234], [1.145, 2.506, 18.703], [1.903, 3.195, 20.517], [9.85, 8.293, 19.243], [7.248, 10.271, 15.836], [8.434, 4.748, 20.601], [0.762, 4.886, 17.249], [0.449, 4.806, 23.132], [0.769, 6.971, 18.87], [1.815, 8.304, 24.604], [2.76, 3.97, 15.867], [3.155, 5.796, 18.075], [8.362, 10.051, 24.235], [7.064, 1.306, 24.614], [5.368, 10.149, 15.958], [8.463, 8.233, 20.765], [4.255, 4.797, 24.654], [0.448, 8.305, 23.128], [5.696, 8.303, 23.135], [0.63, 8.405, 20.978], [6.136, 10.038, 18.952], [0.936, 10.099, 18.734], [5.694, 6.607, 19.153], [8.522, 6.749, 18.791], [4.506, 5.938, 15.439], [2.191, 1.141, 16.531], [5.987, 1.334, 20.964], [9.251, 5.294, 13.947], [7.72, 4.726, 17.556], [4.456, 0.603, 14.554], [4.819, 1.298, 17.063], [5.056, 3.505, 14.539], [6.968, 7.093, 16.327], [2.004, 6.468, 15.172], [9.244, 5.747, 15.913], [2.138, 5.377, 16.693], [0.988, 1.131, 17.728], [8.797, 10.143, 16.907], [5.253, 8.39, 14.69], [5.211, 4.006, 17.493], [10.13, 6.995, 13.992], [10.247, 4.114, 14.206], [6.913, 2.432, 18.769], [9.451, 8.21, 16.975], [5.257, 7.308, 15.918], [9.275, 5.396, 12.154], [3.448, 4.811, 13.927], [10.059, 1.186, 16.861], [6.79, 3.438, 17.289], [8.507, 6.707, 16.989], [4.653, 8.478, 17.177]]}, "structure_after_r2SCAN": {"cell_angstrom": [10.5, 10.5, 30.0], "elements": "O Si Si O O Si Si O O Si O O O O O O Si Si O O O O O Si O O O O O Si O O Si Si Si O O O O O Si O Si O O Si O Si O O O O O O Si Si Si O Si O Si O O O O O Si Si Si O O O O O Hf O O O O O Hf O Hf O Hf O O O O Hf O O O O O Hf O Hf Hf O Hf O O Hf Hf O O O O Hf O O Hf O O Hf Hf O Hf Hf O Hf Hf O O O Hf O O O O Hf O Hf O O Hf Hf O O O O O O O O V O O O O O O O V V Sc O O O O O O V O Sc O V V O", "tags": "10001001011011011111001100001111101001110010110010011001110010110010011122221221212122121122222112222121121211221221121211111121211221122211111111111111111111111111111111", "positions_angstrom": [[0.826, 4.554, 10.387], [0.858, 0.258, 6.727], [0.683, 7.931, 6.379], [0.767, 7.976, 8.009], [6.803, 2.28, 12.986], [5.648, 7.048, 6.634], [1.409, 3.101, 6.792], [4.44, 5.598, 12.508], [6.904, 7.275, 5.581], [2.981, 1.718, 12.164], [10.476, 9.555, 12.196], [8.52, 2.298, 8.255], [4.534, 1.682, 11.683], [6.367, 10.304, 12.142], [2.857, 6.079, 8.099], [2.415, 0.239, 12.508], [1.208, 6.955, 13.793], [6.113, 1.367, 11.827], [0.009, 7.179, 11.027], [1.869, 9.167, 10.438], [10.346, 3.455, 6.534], [1.143, 9.414, 5.845], [2.826, 2.686, 13.476], [9.698, 8.599, 11.127], [4.306, 6.373, 5.978], [8.108, 4.556, 7.033], [7.948, 8.412, 7.666], [8.141, 2.042, 5.781], [8.163, 8.448, 11.499], [7.766, 2.688, 9.648], [7.53, 4.655, 14.055], [4.905, 6.283, 9.966], [5.478, 6.254, 11.491], [8.178, 8.204, 6.045], [6.656, 8.986, 11.262], [1.36, 10.481, 8.25], [1.685, 6.778, 5.851], [2.054, 2.246, 10.936], [6.418, 9.319, 9.686], [1.937, 8.251, 13.131], [8.206, 0.493, 6.335], [6.148, 6.028, 7.782], [6.633, 3.308, 14.226], [6.993, 0.261, 7.43], [1.55, 5.701, 12.74], [1.6, 9.441, 12.046], [1.627, 2.932, 8.379], [8.802, 3.104, 6.858], [9.886, 9.326, 9.692], [5.395, 8.51, 7.363], [6.852, 3.969, 9.284], [8.706, 3.429, 10.739], [3.365, 4.199, 9.843], [9.749, 0.4, 6.849], [2.838, 5.842, 6.505], [1.931, 3.444, 9.874], [8.28, 5.013, 10.922], [6.825, 5.377, 11.522], [6.639, 9.308, 8.098], [1.596, 1.596, 6.159], [1.073, 5.965, 11.161], [2.412, 4.269, 6.219], [5.722, 7.816, 11.825], [6.865, 1.594, 10.391], [9.667, 7.594, 5.856], [8.064, 9.692, 5.34], [3.439, 5.796, 9.571], [0.899, 9.18, 9.1], [7.376, 5.182, 8.35], [8.4, 5.834, 9.472], [7.154, 2.685, 15.676], [2.416, 6.58, 10.526], [4.6, 6.546, 22.77], [4.27, 8.296, 24.581], [3.121, 10.046, 24.156], [7.079, 4.796, 24.535], [5.923, 4.676, 20.812], [9.523, 8.299, 24.579], [7.122, 10.05, 22.576], [8.614, 1.294, 20.766], [0.458, 1.297, 23.049], [0.697, 4.736, 20.902], [5.714, 4.796, 23.057], [5.927, 8.414, 20.942], [3.124, 3.046, 24.153], [1.827, 4.802, 24.532], [8.707, 9.961, 18.762], [7.127, 6.54, 22.574], [3.661, 10.418, 19.523], [4.808, 8.485, 19.29], [4.598, 3.046, 22.762], [4.596, 10.049, 22.771], [9.849, 6.55, 22.766], [1.825, 1.297, 24.522], [9.522, 4.802, 24.582], [1.952, 9.966, 20.447], [3.122, 5.016, 20.549], [8.378, 6.547, 24.159], [5.712, 1.299, 23.06], [9.52, 1.292, 24.577], [8.376, 3.048, 24.164], [3.794, 2.848, 19.536], [1.872, 3.05, 22.569], [7.629, 2.963, 20.61], [3.637, 2.154, 15.4], [7.128, 3.047, 22.577], [3.106, 8.067, 20.248], [9.848, 3.051, 22.773], [1.243, 1.297, 20.956], [7.508, 10.113, 20.456], [9.842, 10.047, 22.76], [7.081, 8.296, 24.527], [1.753, 6.511, 20.373], [1.872, 10.044, 22.568], [1.876, 6.546, 22.569], [4.574, 4.856, 19.23], [7.346, 6.395, 20.437], [4.267, 1.301, 24.581], [5.008, 1.316, 19.059], [3.124, 6.546, 24.157], [1.135, 2.507, 18.648], [1.917, 3.193, 20.446], [9.836, 8.291, 19.159], [7.22, 10.271, 15.771], [8.444, 4.754, 20.565], [0.759, 4.876, 17.228], [0.463, 4.801, 23.054], [0.766, 6.98, 18.781], [1.829, 8.299, 24.526], [2.738, 3.979, 15.821], [3.156, 5.801, 18.028], [8.376, 10.046, 24.158], [7.078, 1.301, 24.536], [5.346, 10.141, 15.892], [8.46, 8.234, 20.692], [4.269, 4.792, 24.576], [0.462, 8.3, 23.051], [5.71, 8.298, 23.057], [0.621, 8.402, 20.896], [6.119, 10.032, 18.879], [0.927, 10.12, 18.656], [5.688, 6.606, 19.087], [8.523, 6.737, 18.73], [4.456, 5.944, 15.415], [2.168, 1.155, 16.469], [5.989, 1.334, 20.89], [9.25, 5.252, 13.908], [7.717, 4.719, 17.525], [4.436, 0.615, 14.504], [4.807, 1.29, 17.004], [5.048, 3.525, 14.514], [6.956, 7.045, 16.283], [1.981, 6.47, 15.14], [9.24, 5.703, 15.858], [2.126, 5.385, 16.655], [0.958, 1.147, 17.66], [8.789, 10.132, 16.804], [5.273, 8.373, 14.645], [5.209, 3.991, 17.422], [10.119, 6.951, 13.962], [10.232, 4.052, 14.141], [6.911, 2.41, 18.698], [9.423, 8.189, 16.898], [5.246, 7.294, 15.878], [9.281, 5.405, 12.121], [3.426, 4.804, 13.879], [10.009, 1.217, 16.829], [6.795, 3.427, 17.238], [8.502, 6.67, 16.93], [4.633, 8.481, 17.118]]}, "run_times": ["melt and quench of 2 cells with the learned potential PET-MAD, 64 runs (170 atoms): 3,135 to 6,532 s each on 4 vCPUs (AMD EPYC).", "r²SCAN relaxation, 127 runs (170 atoms): 95 to 1,466 s each on 16 vCPUs (AMD EPYC, Intel Xeon).", "HSE06 single point, 4 runs (170 atoms): 606 to 835 s each on 16 vCPUs (AMD EPYC)."]}